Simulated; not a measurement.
{"formula": "Dy2O3", "space_group": "Ia-3", "property": "a dopant's or impurity's charge states, levels and formation energy", "of": {"defect": "As on Dy's site", "site": ["Dy", "8a", 0, 0, 0]}, "series": ["Guests on Dy's site in Dy2O3 (Ia-3)", "As on Dy's site in different crystals"], "results": {"r²SCAN": {"method": {"name": "r²SCAN supercell at one k-point, searched from several starting structures in PBEsol, corrected for its size, and set against HSE06's band edges, with the energies of the states that are stable or nearly so from a larger supercell of 160 atoms", "program": "VASP 6.6.1 for the supercells and the alignment of the band edges, and our DFT code for the host's permittivities, gap in HSE06 and competing phases, with our own scripts for the search, the relaxations and the size correction", "known_error": "As it's run here, against 16 measured levels of s and p elements on a site (12 in Si or Ge), this method was 0.09 eV off on average, or 7% of the gap (34% at worst), where guessing mid-gap is 31% off. That passed our mark. It gave no value for 2 more. The tests of the method as it's run here weren't blind: the calculation, and our rules for which values count, were refined after results on those cases had been seen, though nothing was fitted to them. Formation energies were checked only for 8 interstitial 3d metals in Si, and were 0.43 eV (16%) from measured ones on average, and mostly too low.", "formation_energies": "They are VASP's, all lowered by 0.28 eV, which is our DFT code's difference from it on single points at a charge of 0, each with its own elements. That is because VASP's PAW files here are lighter. For these runs in our DFT code, VASP's structures were stretched evenly by 0.67% in length, to its own lattice for this crystal."}, "values": {"host_band_gap_in_HSE06_eV": 5.45, "stable_charges": [2, 0, -2], "transition_levels": [{"charges": "+2/0", "above_valence_band_eV": 2.46, "below_conduction_band_eV": 2.99}, {"charges": "0/-2", "above_valence_band_eV": 4.37, "below_conduction_band_eV": 1.08}], "formation_energy_with_fermi_level_at_valence_band_top_eV": {"+2": -3.31, "+1": -0.29, "0": 1.62, "-1": 6.42, "-2": 10.37}, "formation_energy_with_fermi_level_in_mid_gap_eV": 1.62, "growth_for_these_energies": {"favours_the_defect": "most", "chemical_potentials_from_elements_at_0_K_eV": {"As": 0.0, "Dy": -5.84}, "in_equilibrium_with": ["elemental As", "solid DyAsO₄ from the Materials Project"]}, "capture_of_a_carrier": {"charge_before": -2, "captures": "hole", "zero_phonon_line_eV": 3.94, "relaxation_energy_eV": 1.07, "mean_phonon_energy_meV": 45, "huang_rhys_factor": 23.9, "classical_barrier_to_nonradiative_capture_eV": 1.93, "emission_peak_if_radiative_eV": 2.87, "emission_width_at_300_K_eV": 0.62}}, "bader_charges": {"method": "Bader's partition of r²SCAN's density in our DFT code, on VASP's structures and spins, in units of e. They are usually much smaller than formal charges. For these runs in our DFT code, VASP's structures were stretched evenly by 0.67% in length, to its own lattice for this crystal.", "by_the_cell's_charge": {"+2": {"guest": 2.68, "atom_that_it_replaces": 2.17, "nearest_neighbours": [{"element": "O", "count": 6, "mean_charge": -1.32, "in_the_perfect_crystal": -1.44}]}, "0": {"guest": 1.76, "atom_that_it_replaces": 2.17, "nearest_neighbours": [{"element": "O", "count": 3, "mean_charge": -1.36, "in_the_perfect_crystal": -1.44}]}, "−2": {"guest": 0.51, "atom_that_it_replaces": 2.17, "nearest_neighbours": [{"element": "O", "count": 3, "mean_charge": -1.35, "in_the_perfect_crystal": -1.44}]}}}, "second_code": {"method": "Our DFT code repeated the stable states in r²SCAN as single points on VASP's structures and spins, with its own PAW files and its own energies of the elements. It then searched each for a lower electronic state, with the spin free and the atoms held. The structures, the band edges, any change in a larger supercell and any hydrogen-like estimate are taken from the first calculation, so those aren't checked. For these runs in our DFT code, VASP's structures were stretched evenly by 0.67% in length, to its own lattice for this crystal.", "levels_above_valence_band": {"(+2/0)": {"VASP_eV": 2.46, "dft_eV": 2.44, "difference_as_percent_of_the_gap": -0.5}, "(0/−2)": {"VASP_eV": 4.37, "dft_eV": 4.36, "difference_as_percent_of_the_gap": -0.1}}, "formation_energy_from_the_elements_in_mid_gap": {"VASP_eV": 7.74, "dft_eV": 7.46, "difference_as_percent": -3.6}, "search_by_charge": {"+2": "It found no state more than 0.05 eV lower.", "0": "It found no state more than 0.05 eV lower.", "−2": "It found no state more than 0.05 eV lower."}}, "g0w0": {"method": "Our DFT code ran G₀W₀ from r²SCAN, without spin–orbit coupling, on the host's own cell, with a k-mesh of 2×2×2, and on the defect's closed shells, with the supercell's 80 sites and one k-point. A closed shell's quasiparticle gives the level with the atoms held, and our own code corrects that for the cell's size, taking its charge as a point. VASP's energy of the relaxation that follows is added where an electron leaves, and subtracted where one arrives. A level that takes several electrons at once is the mean of its steps. These levels weren't converged in the cell's size or checked against measurements, and a d or f level can depend strongly on the functional from which G₀W₀ starts.", "host's_gap_eV": 5.9, "levels": {"(+2/0)": {"r²SCAN's_level_as_percent_of_HSE06's_gap": 45, "G₀W₀'s_level_above_its_valence_band_eV": 2.59, "as_percent_of_its_gap": 44, "steps": [{"from_charge": 2, "to_charge": 1, "G₀W₀'s_level_with_the_atoms_held_eV": 4.6, "r²SCAN's_relaxation_energy_eV": 1.32, "change_in_a_larger_supercell_eV": 0.05}, {"from_charge": 0, "to_charge": 1, "G₀W₀'s_level_with_the_atoms_held_eV": 0.86, "r²SCAN's_relaxation_energy_eV": 0.94, "change_in_a_larger_supercell_eV": 0.04}]}, "(0/−2)": {"r²SCAN's_level_as_percent_of_HSE06's_gap": 80, "no_value_in_G₀W₀": "Some of the charge went to a band."}}}}, "HSE06": {"method": {"name": "HSE06 supercell at one k-point, with the atoms relaxed from where r²SCAN left them after a search in PBEsol, and corrected for its size, with r²SCAN's changes of energy in a larger supercell of 160 atoms", "program": "Our DFT code, after the semilocal runs in VASP 6.6.1, with our own scripts for the search, the relaxations and the size correction", "known_error": "As it's run here, against 18 measured levels of s and p elements on a site (13 in Si or Ge), this method was 0.08 eV off on average, or 9% of the gap (36% at worst), and mostly too high, where guessing mid-gap is 32% off. That passed our mark. The tests of the method as it's run here weren't blind: the calculation, and our rules for which values count, were refined after results on those cases had been seen, though nothing was fitted to them."}, "values": {"host_band_gap_eV": 5.46, "stable_charges": [2, 0, -2], "transition_levels": [{"charges": "+2/0", "above_valence_band_eV": 2.67, "below_conduction_band_eV": 2.79}, {"charges": "0/-2", "above_valence_band_eV": 4.5, "below_conduction_band_eV": 0.97}]}}, "DD-RSH-CAM": {"method": {"name": "DD-RSH-CAM supercell at one k-point, with the atoms relaxed from where r²SCAN left them after a search in PBEsol, and corrected for its size, with r²SCAN's changes of energy in a larger supercell of 160 atoms", "program": "Our DFT code, after the semilocal runs in VASP 6.6.1, with our own scripts for the search, the relaxations and the size correction", "known_error": "As it's run here, against 16 measured levels of s and p elements on a site (13 in Si or Ge), this method was 0.10 eV off on average, or 10% of the gap (42% at worst), and mostly too high, where guessing mid-gap is 31% off. That passed our mark. It gave no value for 2 more. The tests of the method as it's run here weren't blind: the calculation, and our rules for which values count, were refined after results on those cases had been seen, though nothing was fitted to them."}, "values": {"host_band_gap_eV": 6.73, "stable_charges": [2, 0, -2], "transition_levels": [{"charges": "+2/0", "above_valence_band_eV": 3.75, "below_conduction_band_eV": 2.98}, {"charges": "0/-2", "above_valence_band_eV": 5.56, "below_conduction_band_eV": 1.17}]}}}, "agreement": "The functionals r²SCAN, HSE06 and DD-RSH-CAM agree that this defect can turn positive (a donor level) or negative (an acceptor level), and that it is stable at a charge of +2, 0 and −2. A level counts here however deep it is, and needn't dope the crystal. Of the levels that can be compared, (+2/0) differs most: r²SCAN, HSE06 and DD-RSH-CAM put it 45%, 49% and 56% of the way up their gaps, and differ by 11% of the gap. These results aren't independent: the hybrids start from r²SCAN's structures and spins, or from each other's, and try no other charge, and r²SCAN takes HSE06's band edges.", "formation_energy_from_the_elements_in_mid_gap": {"about": "The guest comes from its element at 0 K, and any atom that it replaces returns to its own, so no compound limits their chemical potentials. The Fermi level is in the middle of HSE06's gap, and each method has its own lowest charge there. The elements have r²SCAN's structures and magnetic orders in each method, but for weak moments and moves worth under 0.05 eV, and any change that r²SCAN found in a larger supercell is added in each. Unless it's noted otherwise, the r²SCAN and rev-vdW-DF2 values are VASP's, shifted by our DFT code's difference from it on single points in r²SCAN. The HSE06 value comes from the same code and supercells as its levels, with no dispersion forces. The rev-vdW-DF2 value comes from single points in VASP on r²SCAN's structures and spins, at each charge within 0.5 eV of the lowest in r²SCAN. HSE06's and rev-vdW-DF2's formation energies haven't been checked against measurements. The shift of VASP's values is 0.28 eV downwards. The 4f electrons of Dy are held in the core, in the metal too, which may move all these values alike by some tenths of an eV.", "r²SCAN": {"program": "VASP, shifted towards our DFT code", "charge": 0, "energy_eV": 7.46}, "HSE06": {"no_value": "It isn't settled in this method."}, "rev-vdW-DF2": {"program": "VASP, shifted towards our DFT code", "charge": 0, "energy_eV": 6.89}, "agreement": {"on_the_sign": "they agree", "spread_eV": 0.57, "spread_as_percent_of_the_mean_size": 8}}, "explaining_quantities": {"about": "These are for the first supercell, and the charges that came out stable, except those whose energy is only an estimate. Each functional relaxes from the last one's structure, and stops once it's predicted to gain under 8 meV more (16 in r²SCAN, after its first step), so distances may be a few hundredths of an Å off its own minimum, or still the last one's. One k-point can split bonds that should be equal, by as much as 6% for a soft centre in a narrow gap, and so a splitting of that size doesn't show a real distortion. A guest's move off its site may be false too. Orbitals are Kohn–Sham ones at the supercell's one k-point, which misses the band edges, and count from that functional's own valence-band top with no correction for the cell's charge, so they aren't transition levels. The nearest atoms needn't all be bonded.", "host_band_edges_on_r²SCAN's_structure_with_the_mean_potentials_aligned": {"r²SCAN": {"valence_band_top_eV": 0.0, "conduction_band_bottom_eV": 4.52}, "HSE06": {"valence_band_top_eV": -0.75, "conduction_band_bottom_eV": 4.7}}, "host_static_permittivity_in_r²SCAN_principal_values": [12.7, 12.7, 12.7], "r²SCAN": {"moments_and_shares": "within VASP's atomic spheres", "nearest_atoms_of_the_replaced_atom_Å": {"O": [2.28, 2.28, 2.28, 2.28, 2.28, 2.28]}, "by_charge": {"+2": {"nearest_atoms_Å": {"O": [1.91, 1.91, 1.92, 1.92, 1.92, 1.92]}, "guest_off_its_site_Å": 0.0, "largest_move_of_a_host_atom_Å": 0.4, "the_cell's_moment_μB": 0, "highest_filled_orbital": {"eV": -0.1, "percent_on_the_guest": 0}, "lowest_empty_orbital": {"eV": 3.44, "percent_on_the_guest": 24}}, "0": {"nearest_atoms_Å": {"O": [1.86, 1.87, 1.87, 2.73, 2.74, 2.82]}, "guest_off_its_site_Å": 0.37, "largest_move_of_a_host_atom_Å": 0.31, "the_cell's_moment_μB": 0, "highest_filled_orbital": {"eV": 0.83, "percent_on_the_guest": 23}, "lowest_empty_orbital": {"eV": 4.83, "percent_on_the_guest": 12}}, "-2": {"no_atom_moved_in_this_functional": true, "nearest_atoms_Å": {"O": [2.13, 2.14, 2.15], "Dy": [3.19, 3.19, 3.19]}, "guest_off_its_site_Å": 0.98, "largest_move_of_a_host_atom_Å": 0.38, "the_cell's_moment_μB": 0, "highest_filled_orbital": {"eV": 2.51, "percent_on_the_guest": 50}, "lowest_empty_orbital": {"eV": 5.07, "percent_on_the_guest": 1}}}}, "HSE06": {"moments_and_shares": "Hirshfeld's and Voronoi's, in our DFT code", "nearest_atoms_of_the_replaced_atom_Å": {"O": [2.28, 2.28, 2.28, 2.28, 2.28, 2.28]}, "by_charge": {"+2": {"nearest_atoms_Å": {"O": [1.88, 1.88, 1.88, 1.88, 1.88, 1.88]}, "guest_off_its_site_Å": 0.0, "largest_move_of_a_host_atom_Å": 0.43, "the_cell's_moment_μB": 0, "highest_filled_orbital": {"eV": -0.1, "percent_on_the_guest": 0}, "lowest_empty_orbital": {"eV": 4.79, "percent_on_the_guest": 12}}, "0": {"nearest_atoms_Å": {"O": [1.86, 1.86, 1.86, 2.72, 2.73, 2.79]}, "guest_off_its_site_Å": 0.36, "largest_move_of_a_host_atom_Å": 0.32, "the_cell's_moment_μB": 0, "highest_filled_orbital": {"eV": 1.03, "percent_on_the_guest": 25}, "lowest_empty_orbital": {"eV": 5.79, "percent_on_the_guest": 7}}, "-2": {"nearest_atoms_Å": {"O": [2.11, 2.12, 2.13, 3.17, 3.18, 3.18]}, "guest_off_its_site_Å": 0.97, "largest_move_of_a_host_atom_Å": 0.36, "the_cell's_moment_μB": 0, "highest_filled_orbital": {"eV": 2.86, "percent_on_the_guest": 56}, "lowest_empty_orbital": {"eV": 6.03, "percent_on_the_guest": 0}}}}, "DD-RSH-CAM": {"moments_and_shares": "Hirshfeld's and Voronoi's, in our DFT code", "nearest_atoms_of_the_replaced_atom_Å": {"O": [2.28, 2.28, 2.28, 2.28, 2.28, 2.28]}, "by_charge": {"+2": {"nearest_atoms_Å": {"O": [1.87, 1.87, 1.87, 1.87, 1.87, 1.87]}, "guest_off_its_site_Å": 0.0, "largest_move_of_a_host_atom_Å": 0.45, "the_cell's_moment_μB": 0, "highest_filled_orbital": {"eV": -0.1, "percent_on_the_guest": 0}, "lowest_empty_orbital": {"eV": 6.27, "percent_on_the_guest": 9}}, "0": {"nearest_atoms_Å": {"O": [1.82, 1.82, 1.82, 2.75, 2.75, 2.83]}, "guest_off_its_site_Å": 0.38, "largest_move_of_a_host_atom_Å": 0.35, "the_cell's_moment_μB": 0, "highest_filled_orbital": {"eV": 1.49, "percent_on_the_guest": 32}, "lowest_empty_orbital": {"eV": 7.14, "percent_on_the_guest": 4}}, "-2": {"nearest_atoms_Å": {"O": [2.09, 2.09, 2.11], "Dy": [3.18, 3.18, 3.18]}, "guest_off_its_site_Å": 0.98, "largest_move_of_a_host_atom_Å": 0.38, "the_cell's_moment_μB": 0, "highest_filled_orbital": {"eV": 3.32, "percent_on_the_guest": 57}, "lowest_empty_orbital": {"eV": 7.35, "percent_on_the_guest": 0}}}}}, "structure": {"host": {"relaxed_in": "r²SCAN", "relaxed_by": "VASP 6.6.1", "cell": {"a": 10.599}, "sites": [["Dy", "8a", 0, 0, 0], ["Dy", "24d", 0.2823, 0, 0.25], ["O", "48e", 0.0986, 0.1412, 0.6295]], "starting_structure": "a calculated one from the Materials Project"}, "defect_in_r²SCAN": {"supercell_vectors_Å": [[0.0, 0.0, -10.599], [0.0, 10.599, 0.0], [10.599, 0.0, 0.0]], "the_16_nearest_atoms_from_the_guest_by_charge_Å": {"+2": [["O", -0.75, 1.27, 1.23], ["O", 1.23, -0.75, 1.26], ["O", -1.26, -1.23, 0.75], ["O", 0.75, -1.27, -1.23], ["O", -1.22, 0.75, -1.27], ["O", 1.27, 1.23, -0.75], ["Dy", -2.26, -0.03, 2.63], ["Dy", -2.63, 2.26, 0.03], ["Dy", 0.04, -2.63, 2.26], ["Dy", -0.03, 2.63, -2.26], ["Dy", 2.63, -2.26, -0.03], ["Dy", 2.26, 0.03, -2.63], ["Dy", -2.65, -2.98, -0.06], ["Dy", -2.98, -0.06, -2.65], ["Dy", 0.06, 2.65, 2.98], ["Dy", -0.06, -2.65, -2.98]], "0": [["O", 0.69, -1.28, -1.17], ["O", 1.0, -0.74, 1.4], ["O", 1.12, 1.31, -0.74], ["O", -1.94, -1.36, 1.35], ["O", -1.81, 1.35, -1.55], ["O", -1.49, 1.77, 1.61], ["Dy", 2.4, -2.22, 0.12], ["Dy", 2.04, 0.13, -2.56], ["Dy", -0.38, -2.5, 2.42], ["Dy", -0.37, 2.79, -2.18], ["Dy", -2.6, 0.16, 2.76], ["Dy", -2.93, 2.41, 0.11], ["Dy", -0.36, -2.53, -2.86], ["Dy", 2.67, 0.16, 2.79], ["Dy", 2.33, 3.12, 0.2], ["O", 3.59, -0.95, -1.37]], "-2": [["O", -1.69, 1.0, 0.83], ["O", 1.0, 0.84, -1.69], ["O", 0.84, -1.7, 1.01], ["Dy", -0.49, 2.04, 2.4], ["Dy", 2.04, 2.4, -0.49], ["Dy", 2.4, -0.49, 2.04], ["O", -2.09, 0.72, -2.3], ["O", -2.3, -2.1, 0.72], ["O", 0.73, -2.3, -2.1], ["O", 0.46, 3.33, 0.83], ["O", 0.83, 0.46, 3.33], ["O", 3.33, 0.83, 0.46], ["Dy", -2.9, -0.57, 2.09], ["Dy", -0.57, 2.09, -2.9], ["Dy", 2.09, -2.9, -0.57], ["Dy", -3.19, 1.73, -0.63]]}}}, "notes": {"on all the methods": ["Charges from +2 to −2 were calculated, in a supercell of 80 atoms whose images lie 10.6 Å apart. There, at one mean-value k-point, away from Γ, VASP relaxed 75 defect structures with PBEsol, and then, with r²SCAN, the best at each charge that the defect held. A relaxation stops, often at its first step in the second functional, once it is predicted to gain under 4 meV more in the first or 8 meV in the second (16 after its first step), and that gain is counted. One that runs out of steps may have up to 50 meV left. The size correction (after Kumagai and Oba) uses a static permittivity of 12.7. Of the structures in PBEsol, 32 began from random distortions on the reported site, at charges of +2, 0, −1 and −2. Where PBEsol left other forms near the best there, the lowest few were relaxed in r²SCAN too. Last, eight in PBEsol began from the best structure of a nearby charge, which led to a lower state at a charge of +1. That stage, with its finds carried to nearby charges, lowered the first supercell's own state by 0.06 eV at +1. Each of two sites of Dy had its own search through the charges. The numbers here are for the site Dy1, on which the defect costs least in r²SCAN, to within 0.05 eV, at a charge of 0.", "The levels on the other site are only for information, and are from r²SCAN's energies in the first supercell, counted from HSE06's valence-band top. On Dy2 it costs 0.09 eV more in mid-gap, and has (+2/0) at 2.30 eV.", "Only the nearest neighbours are listed, so longer bonds may be left out.", "An element's sites are numbered in the order in which the structure lists them.", "Every value leaves out spin–orbit coupling, which in r²SCAN narrows the host's gap by 0.02 eV (0%).", "The host was relaxed with its symmetry kept. On a coarser k-mesh that both codes took, VASP's gap with the supercell's PAW files differs from our DFT code's in HSE06 by +0.041 eV (+0.7%), and in DD-RSH-CAM by +0.044 eV (+0.7%). The conduction-band bottom is set by our DFT code's gap, so depths below it from VASP's cells would change by as much against VASP's own.", "DD-RSH-CAM's share of exact exchange comes from the electronic permittivity in r²SCAN, and wasn't made self-consistent. Fitted to the screening in the random-phase approximation on r²SCAN's bands, its inverse range is 1.41 Å⁻¹.", "The search can still miss a lower structure. In 91 settled defects of a random sample, twelve further random starting structures at each charge that they held lowered the least energy at some Fermi level by over 0.1 eV in 11, in r²SCAN's first supercell. The median of those falls was 0.4 eV (17% of the gap), and the largest 1.9 eV. Counting unstable charges too, 27 of 424 states fell by over 0.1 eV. This record's values include no such further random structures.", "Our DFT code ran the hybrids, and any G₀W₀, on VASP's lattice, where its own r²SCAN has this crystal under a pressure of 3.3 GPa. ", "At a charge of +1, the search's last stage replaced its earlier state, for a gain of under 0.5 eV. That earlier state could still be the lower in a larger supercell or a hybrid.", "To scale any error here, 0.1 eV is 1.8% of this crystal's gap in HSE06. The tests and other runs of ours that the methods' notes cite mostly used earlier builds of the programs."], "on r²SCAN": ["Aligned by the mean electrostatic potential, HSE06's valence-band top lies 0.75 eV below r²SCAN's, and its conduction-band bottom 0.18 eV above r²SCAN's, whose gap is 4.52 eV with the supercell's settings. The 4f electrons of Dy are held in the core, so any band edge, level or trapping that they would bring is left out. Unless it is said below, a deep level stays put while those edges move, so its depth changes by that edge's shift.", "With r²SCAN, VASP also relaxed the states that are stable or nearly so in a larger supercell, of 160 atoms whose images lie 15.0 Å apart, and corrected them likewise. That changed their energies by −0.06 eV at +2, −0.01 eV at +1, +0.03 eV at 0, −0.01 eV at −1 and −0.06 eV at −2. The results include those changes, while the structures and the relaxation that follows a capture are the first cell's. Any other charge takes the change of the nearest one that was repeated. Counting from the valence-band top, the first cell alone gave (+2/0) at 2.42 eV; (0/−2) at 4.42 eV.", "The level (+2/0) takes more than one electron at once (negative U), and there the charge +1 lies 0.56 eV higher. The level (0/−2) takes more than one electron at once (negative U), and there the charge −1 lies 0.43 eV higher.", "At a charge of +2, it has 6 O at 1.92 Å, where Dy had 6 O at 2.28 Å. At a charge of 0, it has 3 O at 1.87 Å, where Dy had 6 O at 2.28 Å (of which 3 O are now 2.73 to 2.82 Å away), and lies 0.4 Å off the site. At a charge of −2, it has 3 O at 2.14 Å, where Dy had 6 O at 2.28 Å (of which 3 O are now 3.19 Å away), and lies 1.0 Å off the site.", "At a charge of −2 the defect can capture a hole from the valence-band top, which frees 3.94 eV. The atoms then move, by 3.6 amu^½ Å in mass-weighted distance, and give 1.07 eV to phonons, so the emission peaks at 2.87 eV. Of that relaxation, 0.31 eV is the correction for the cell's size, mostly for the ions' polarisation beyond it. The motion and its forces are only those within the cell. By the forces that set off that motion, the phonons' mean energy is 45 meV, and so the Huang–Rhys factor is 24. That makes the band 0.52 eV wide at half its height in the cold, and 0.62 eV at 300 K. The two states' parabolas cross 1.9 eV up, which is the classical barrier to capture without light. Any error in HSE06's gap passes into these energies. This capture is at the level (−1/−2), 3.94 eV above the valence-band top and 1.51 eV below the conduction-band bottom. That isn't among the levels above, since the state at a charge of −1 misses being stable by 0.43 eV where it comes nearest. In that state, with one unpaired electron and 53% of the atoms' spin on one As, it has 3 O at 2.08 Å, where Dy had 6 O at 2.28 Å (of which 3 O are now 2.88 Å away), and lies 0.6 Å off the site. Stiff modes rule the phonons' mean energy, so the Huang–Rhys factor is a lower bound. The hole is taken from its band's edge, though by this method it first traps itself in this crystal, by 0.48 eV, which would lower the zero-phonon line by as much. In our tests of an earlier version of this method in GaN, emission peaks were 0.15 to 0.9 eV too low, or 4 to 26% of its gap.", "O₂ is taken as no richer than at 1000 K and 1 bar, and all else is at 0 K. With the Fermi level less than 1.65 eV above the valence-band top, or less than 0.27 eV below the conduction-band bottom, its energy is below zero, so it would form until it had pushed the Fermi level back.", "HSE06 often makes so wide a gap too narrow, by a few tenths of an eV or, in the widest, by over 2 eV, so levels may lie further from one edge or both than is given, and one just inside the true gap may be missed. The edges' error also passes into the formation energies of charged states, and of those with a shallow or localised carrier.", "The chemical potentials rest on energies at 0 K in r²SCAN, by our DFT code, of the elements, the host and any competing phases, each relaxed within its symmetry and searched for lower magnetic states in small cells. Those phases were picked from lists of known and predicted crystals by earlier calculations and learned potentials' estimates, so one may have been missed. Unmeasured cells that seem to be only the host with a little of the guest weren't counted.", "In our DFT code's runs too the 4f electrons of Dy were held in the core, which can put a potential that is counted from the metal some tenths of an eV off."], "on HSE06": ["Our DFT code then relaxed the perfect cell and five of the defect's structures in HSE06, on the same lattice. The perfect cell's atoms hardly moved. The valence-band top and the gap of 5.46 eV are HSE06's by our DFT code for the crystal's own cell, whose atoms were relaxed likewise, but on a k-mesh and with its symmetry kept. That widened the gap by 0.01 eV. The 4f electrons of Dy are held in the core, so any band edge, level or trapping that they would bring is left out.", "At each structure's end our DFT code searched for a lower electronic state, with the net spin free. The atoms were held in that search, so it can miss a state that is lower only once they have moved. For the states that count it found none more than 0.03 eV lower.", "With r²SCAN, VASP also relaxed the states that are stable or nearly so in a larger supercell, of 160 atoms whose images lie 15.0 Å apart, and corrected them likewise. That changed their energies by −0.06 eV at +2, −0.01 eV at +1, +0.03 eV at 0, −0.01 eV at −1 and −0.06 eV at −2. HSE06 wasn't run in that cell, and its energies at those charges are given the same changes. Any other charge takes the change of the nearest one that was repeated.", "As the Fermi level rises through the gap, the defect's charge goes from +2 to 0, then −2. (+2/0) lies 2.67 eV above the valence-band top and 2.79 eV below the conduction-band bottom. It takes more than one electron at once (negative U), and there the charge +1 lies 0.68 eV higher. (0/−2) lies 4.50 eV above the valence-band top and 0.97 eV below the conduction-band bottom. It takes more than one electron at once (negative U), and there the charge −1 lies 0.54 eV higher.", "Counting from the valence-band top, the study from r²SCAN's energies, in HSE06's gap of 5.45 eV on r²SCAN's structure, has (+2/0) at 2.47 eV; (0/−2) at 4.37 eV.", "At a charge of +2, it has 6 O at 1.88 Å, where Dy had 6 O at 2.28 Å. At a charge of 0, it has 3 O at 1.86 Å, where Dy had 6 O at 2.28 Å (of which 3 O are now 2.72 to 2.79 Å away), and lies 0.4 Å off the site. At a charge of −2, it has 3 O at 2.12 Å, where Dy had 6 O at 2.28 Å (of which 3 O are now 3.17 Å away), and lies 1.0 Å off the site.", "The defect's own relaxation in HSE06 gained 0.05 eV at +2, 0.05 eV at +1, 0.01 eV at 0, 0.02 eV at −1 and 0.01 eV at −2.", "HSE06 often makes so wide a gap too narrow, by a few tenths of an eV or, in the widest, by over 2 eV, so levels may lie further from one edge or both than is given, and one just inside the true gap may be missed."], "on DD-RSH-CAM": ["Our DFT code then relaxed the perfect cell and five of the defect's structures in DD-RSH-CAM, on the same lattice. The perfect cell's atoms hardly moved. The valence-band top and the gap of 6.73 eV are DD-RSH-CAM's by our DFT code for the crystal's own cell, whose atoms were relaxed likewise, but on a k-mesh and with its symmetry kept. That narrowed the gap by 0.01 eV. The 4f electrons of Dy are held in the core, so any band edge, level or trapping that they would bring is left out. DD-RSH-CAM's share of exact exchange falls from 100% at short range to 25% at long range, which is the inverse of the crystal's electronic permittivity, and is half way between at 0.3 Å.", "At each structure's end our DFT code searched for a lower electronic state, with the net spin free. The atoms were held in that search, so it can miss a state that is lower only once they have moved. For the states that count it found none more than 0.03 eV lower.", "With r²SCAN, VASP also relaxed the states that are stable or nearly so in a larger supercell, of 160 atoms whose images lie 15.0 Å apart, and corrected them likewise. That changed their energies by −0.06 eV at +2, −0.01 eV at +1, +0.03 eV at 0, −0.01 eV at −1 and −0.06 eV at −2. DD-RSH-CAM wasn't run in that cell, and its energies at those charges are given the same changes. Any other charge takes the change of the nearest one that was repeated.", "As the Fermi level rises through the gap, the defect's charge goes from +2 to 0, then −2. (+2/0) lies 3.75 eV above the valence-band top and 2.98 eV below the conduction-band bottom. It takes more than one electron at once (negative U), and there the charge +1 lies 0.78 eV higher. (0/−2) lies 5.56 eV above the valence-band top and 1.17 eV below the conduction-band bottom. It takes more than one electron at once (negative U), and there the charge −1 lies 0.64 eV higher.", "Counting from the valence-band top, the study from r²SCAN's energies, in HSE06's gap of 5.5 eV, has (+2/0) at 2.47 eV; (0/−2) at 4.37 eV. That puts (+2/0) 2.99 eV and (0/−2) 1.08 eV below HSE06's conduction-band bottom.", "At a charge of +2, it has 6 O at 1.87 Å, where Dy had 6 O at 2.28 Å. At a charge of 0, it has 3 O at 1.82 Å, where Dy had 6 O at 2.28 Å (of which 3 O are now 2.75 to 2.83 Å away), and lies 0.4 Å off the site. At a charge of −2, it has 3 O at 2.10 Å, where Dy had 6 O at 2.28 Å (of which 3 O are now 3.19 Å away), and lies 1.0 Å off the site.", "The defect's own relaxation in DD-RSH-CAM gained 0.16 eV at +2, 0.18 eV at +1, 0.05 eV at 0, 0.05 eV at −1 and 0.03 eV at −2.", "In our tests on oxides of Zn, Cd or main-group metals, DD-RSH-CAM's gap was usually wider than the measured one, in nine of them by 0.7 eV on average. So this gap may be too wide, and levels may lie nearer one edge or both than is given."]}, "run_times": ["HSE06 single point, with a search for lower states, in our DFT code (80 atoms): 390 s on 8 vCPUs (AMD EPYC).", "HSE06 relaxation, with a search for lower states, in our DFT code, 6 runs (80 atoms): 262 to 2,282 s each on 8 vCPUs (AMD EPYC, Intel Xeon).", "HSE06 band edges of the host in our DFT code (40 atoms): 62 s on 16 vCPUs (AMD EPYC).", "HSE06 relaxation of the host's own cell in our DFT code (40 atoms): 125 s on 8 vCPUs (AMD EPYC).", "HSE06 band edges of the host in our DFT code (40 atoms): 200 s on 8 vCPUs (Intel Xeon).", "DD-RSH-CAM single point, with a search for lower states, in our DFT code (80 atoms): 574 s on 8 vCPUs (AMD EPYC).", "DD-RSH-CAM relaxation, with a search for lower states, in our DFT code, 6 runs (80 atoms): 232 to 2,867 s each on 8 vCPUs (AMD EPYC, Intel Xeon).", "DD-RSH-CAM band edges of the host in our DFT code (40 atoms): 78 s on 16 vCPUs (AMD EPYC).", "DD-RSH-CAM relaxation of the host's own cell in our DFT code (40 atoms): 244 s on 8 vCPUs (AMD EPYC).", "DD-RSH-CAM band edges of the host in our DFT code (40 atoms): 572 s on 8 vCPUs (Intel Xeon).", "HSE06 single point of a reference in our DFT code, 2 runs (2 atoms): 31 to 57 s each on 8 vCPUs (AMD EPYC).", "r²SCAN single point, with a search for lower states, in our DFT code, 4 runs (80 atoms): 59 to 202 s each on 8 vCPUs (AMD EPYC, Intel Xeon).", "r²SCAN single point of a reference in our DFT code, 2 runs (2 atoms): 4 to 6 s each on 8 vCPUs (AMD EPYC).", "G₀W₀ of the host in our DFT code (40 atoms): 27 s on 16 vCPUs (Intel Xeon).", "G₀W₀ of a doped supercell in our DFT code, 3 runs (80 atoms): 77 to 126 s each on 16 vCPUs (Intel Xeon)."]}